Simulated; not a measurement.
{"formula": "Co2N", "space_group": "Pbcn", "property": "band gap", "method": {"name": "HSE06, without phonons or spin–orbit coupling", "program": "dft", "known_error": "In our tests on 44 magnetic insulators of 3d metals, HSE06 missed the measured gap, mostly an edge of absorption, by 0.7 eV on average, and was usually too wide."}, "notes": ["HSE06's band edges were sought on its k-mesh, at points where the ground state's bands lie at or near their edges, and where its own levels pointed to a narrower gap. So a place that symmetry doesn't fix is usually taken from those bands, and is only rough.", "HSE06 can open a false gap in a magnetic chalcogenide, pnictide or intermetallic compound of V, Cr, Fe, Co or Ni that is really a metal, or make a real gap far too wide: in one of our tests three times the measured one.", "Coordinates of k are in the reciprocal axes of the conventional cell.", "The remaining notes are on the crystal's structure and ground state.", "r²SCAN can give a metal moments that are too large, or that the real one lacks, and can choose the wrong order.", "r²SCAN puts the magnetic metals Cr, Fe and Co too low in energy beside many of their compounds, so this crystal's energy above the hull may be too high."], "caution": "Some of these results are doubtful; see the notes after them.", "values": {"band_gap_eV": 0.15, "gap_type": "indirect", "valence_top_at": "zone-boundary point k = (0, 0, 0.5)", "conduction_bottom_at": "near k = (0.33, 0, 0)", "least_direct_gap_eV": 0.42, "least_direct_gap_at": "zone-boundary point k = (0, 0, 0.5)"}, "structure": {"cell": {"a": 4.224, "b": 5.346, "c": 4.86}, "sites": [["Co", "8d", 0.2449, 0.1173, 0.0815], ["N", "4c", 0, 0.8589, 0.25]], "relaxed_in": "r²SCAN", "starting_structure": "a guess, made by putting other elements into another crystal's structure, and relaxing or resizing it with learned potentials"}, "ground_state": {"method": "r²SCAN", "program": "dft", "energy_above_hull_meV_per_atom": 204, "band_gap_eV": 0.0, "magnetic_order": "antiferromagnetic"}, "notes_on_the_results": {"notes": ["HSE06's state is the lower of two that were found with the d or f orbitals filled differently, by 5 meV per atom.", "The moments change markedly in HSE06: one on Co is 1.93 μB, against 1.11 μB in r²SCAN.", "The remaining notes are on the crystal's structure and ground state.", "Another structure of this formula, a measured one (COD 1528414) in space group Pnnm, lies 7 meV per atom below the crystal."]}, "run_times": {"this_property": ["HSE06 single point with band energies, 7 runs (12 atoms, 180 k-points, spin-polarised): from 2.5 min (bands at 11 k-points) to 7.1 min (bands at 21 k-points) on 16 vCPUs, summing to 32 min.", "PBEsol+U single point, 4 runs (12 atoms, 36 k-points, spin-polarised): 14 to 21 s each on 4 vCPUs (Intel Xeon), summing to 68 s.", "PBEsol+U search for the lowest filling of the orbitals (12 atoms, 36 k-points, spin-polarised, light settings): 5.5 min on 4 vCPUs (Intel Xeon).", "Together these used 8.9 vCPU-hours."]}}